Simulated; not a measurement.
{"formula": "Na2SnO3", "space_group": "C2/c", "property": "spin–orbit splittings at the band edges", "method": {"name": "r²SCAN with spin–orbit coupling", "program": "dft", "known_error": "In our tests on 11 semiconductors with no atom heavier than tellurium, r²SCAN's split-off energies were typically 5% under the measured ones (in Carrier and Wei, arXiv:cond-mat/0403409), while its gaps are usually too narrow, and its spin splittings have had only one test against measurement (Sakano et al., arXiv:1205.3005)."}, "notes": ["The bands, and so the gap, were made self-consistent with spin–orbit coupling, with no atom moved.", "The crystal has an inversion, which with time reversal keeps every level twofold, so no band's spins are split.", "Coordinates of k are in the reciprocal axes of the conventional cell.", "The remaining notes are on the crystal's structure and ground state.", "The gap in r²SCAN is typically 20 to 30% too narrow, by our tests."], "values": {"r²SCAN_gap_without_the_coupling_eV": 3.42, "r²SCAN_gap_with_the_coupling_eV": 3.43, "valence_top_at": "zone-boundary point k = (0, 1, 0)", "conduction_bottom_at": "Γ", "valence_spin_splitting_meV": 0, "valence_spin_splitting_coefficient_α_eV_Å": 0, "conduction_spin_splitting_meV": 0, "conduction_spin_splitting_coefficient_α_eV_Å": 0}, "measured": ["Measured: band gap 4.2 eV (powder, diffuse reflectance at room temperature)."], "structure": {"cell": {"a": 5.53, "b": 9.587, "c": 11.031, "beta": 99.8}, "sites": [["Na", "4c", 0.25, 0.25, 0], ["Na", "4e", 0, 0.5853, 0.25], ["Na", "8f", 0.2369, 0.4212, 0.4998], ["Sn", "4e", 0, 0.2511, 0.25], ["Sn", "4e", 0, 0.9184, 0.25], ["O", "8f", 0.0954, 0.0847, 0.1438], ["O", "8f", 0.1472, 0.4009, 0.1431], ["O", "8f", 0.1488, 0.2304, 0.6444]], "relaxed_in": "r²SCAN", "starting_structure": "a calculated one from the Materials Cloud three-dimensional crystals database, as copied in the data set Massive Atomic Diversity"}, "ground_state": {"method": "r²SCAN", "program": "dft", "energy_above_hull_meV_per_atom": 0, "magnetic_order": "none"}, "notes_on_the_results": {"notes": ["Without the coupling, neither edge is a threefold level that lies clear of the other bands, so no split-off energy is given."]}, "run_times": {"this_property": ["r²SCAN+SOC single point with band energies (24 atoms, 32 k-points, with a search for the band edges over many further k-points): 27 s on 16 vCPUs (Intel Xeon)."]}}